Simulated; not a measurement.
{"formula": "PbMgSi2O6", "space_group": "C2/c", "property": "spin–orbit splittings at the band edges", "method": {"name": "r²SCAN with spin–orbit coupling", "program": "dft", "known_error": "In our tests on 11 semiconductors with no atom heavier than tellurium, r²SCAN's split-off energies were typically 5% under the measured ones (in Carrier and Wei, arXiv:cond-mat/0403409), while its gaps are usually too narrow, and its spin splittings have had only one test against measurement (Sakano et al., arXiv:1205.3005)."}, "notes": ["The bands, and so the gap, were made self-consistent with spin–orbit coupling, with no atom moved.", "The crystal has an inversion, which with time reversal keeps every level twofold, so no band's spins are split.", "Coordinates of k are in the reciprocal axes of the conventional cell.", "The remaining notes are on the crystal's structure and ground state.", "The gap in r²SCAN is typically 20 to 30% too narrow, by our tests.", "With spin–orbit coupling a gap in r²SCAN is usually too narrow, so it needn't be nearer the real one than the gap without."], "structure": {"cell": {"a": 9.913, "b": 9.239, "c": 5.342, "beta": 105.07}, "sites": [["Pb", "4e", 0, 0.2072, 0.25], ["Mg", "4e", 0, 0.5957, 0.25], ["Si", "8f", 0.2179, 0.0897, 0.7859], ["O", "8f", 0.1129, 0.4204, 0.135], ["O", "8f", 0.1452, 0.2442, 0.7117], ["O", "8f", 0.1619, 0.0144, 0.0224]], "relaxed_in": "r²SCAN", "starting_structure": "a calculated one from the Alexandria database"}, "values": {"r²SCAN_gap_without_the_coupling_eV": 4.39, "r²SCAN_gap_with_the_coupling_eV": 4.02, "valence_top_at": "zone-boundary point k = (1, 0, 0)", "conduction_bottom_at": "zone-boundary point k = (1, 0, 0)", "valence_spin_splitting_meV": 0, "valence_spin_splitting_coefficient_α_eV_Å": 0, "conduction_spin_splitting_meV": 0, "conduction_spin_splitting_coefficient_α_eV_Å": 0}, "ground_state": {"method": "r²SCAN", "program": "dft", "energy_above_hull_meV_per_atom": 12, "magnetic_order": "none"}, "notes_on_the_results": {"notes": ["Without the coupling, neither edge is a threefold level that lies clear of the other bands, so no split-off energy is given."]}, "run_times": {"this_property": ["r²SCAN+SOC single point with band energies (20 atoms, 40 k-points, with a search for the band edges over many further k-points): 12 s on 16 vCPUs (AMD EPYC)."]}}